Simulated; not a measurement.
{"what": "The passage of one Bi atom through monolayer 1H-MoS₂ with two neighbouring S vacancies in the upper face.", "series": ["Metals through monolayer 1H-MoS₂ with two neighbouring S vacancies in the upper face (the metal changes)", "Bi through openings in monolayer 1H-MoS₂ (the opening changes)"], "method": "Plane-wave PAW DFT in our DFT code, with a smooth cutoff about 450 eV, Gaussian smearing of 0.01 eV, a dipole correction and a search for lower electronic states at each minimum and top. Structures, and every value that names no other method, are from r²SCAN+rVV10 on Γ alone, at its own lattice constant. The values of HSE06+rVV10, rev-vdW-DF2, RPBE are single points at those structures, and not their own minima or saddles. HSE06's rVV10 has our DFT code's own fitted damping. RPBE has no dispersion. Each value under energies includes the change that r²SCAN+rVV10 gave on a Γ-centred 3×3 k-mesh. The periodic cell is neutral, with one guest, and the sheet free-standing, with no substrate, metal film or field. Energies are static, with no zero-point or thermal terms, and with collinear spin and no spin–orbit coupling.", "search": "The learned potential PET-MAD-S 1.6 proposed the structures: it dropped the atom on up to ten spots of each face (or of one, where they're alike) and put it at 16 random places in the sheet, all within 2.3 Å of the defect's middle, and relaxed 14 ways through, of which 3 had their minima relaxed in DFT. The minima and tops given here were then relaxed in r²SCAN+rVV10, with every atom free and the cell fixed, the tops by a climbing elastic band. The atom was also dropped into the widest channel in r²SCAN+rVV10 itself. The path is the lowest over all those hops, which may be joined through copies by symmetry. Hops that looked far lower than the highest weren't climbed. No path was tried on which the atom stays behind in place of one of the sheet's, so a lower route may exist.", "lab_check": "The barriers are unchecked, as we found no measured one for a metal's passage through a known opening. Against related measurements, mostly on supported sheets or bulk crystals, r²SCAN+rVV10 missed two of our marks. Taking a top under the free atom's energy plus 0.3 eV as passable, it gave 4 of 5 reported outcomes (3 of them inferred with DFT's help), but not the only one that was blocked, Au at bilayer silica. For K on graphene it gave a binding 46% (0.46 eV) stronger, and a height just over 7% lower, than those on graphite, against marks of 25% and 7%. It met our marks on 6 bond lengths in graphene's holes (1.2% off on average; 4 are EXAFS fits of N-doped carbon powders) and on adatoms' sites and magnetism (5 of 6 right, but not Co's site).", "known_errors": "The search can miss a lower path or minimum. A second one, with other random starts and twice the effort, moved 5 of 58 random cases' barriers by over 0.1 eV: one down by 0.4 eV (53%), and four up by 8 to 14%. Another learned potential led DFT to a barrier over 0.1 eV lower in 2 of 27 (by 4 to 5%), and to such a deeper minimum in 1 of 28 (by 7% of its binding). Cells about twice as large moved 10 barriers by 0.05 eV on average (1.5% of their mean, but 45% of the smallest), and their binding energies by up to 7%, though the cases that depend most on the k-mesh weren't among them. In 4 cases VASP, on the same structures, differed by up to 0.02 eV in the barrier (at most 8%) and up to 0.13 eV in the binding energy (29% of that one).", "definitions": "A minimum counts if the guest has pulled none of the sheet's atoms from its place and lies within 3.1 Å of the defect's axis, or else only where no other was found. A landing is the lowest such one that an atom dropped from that side relaxed into, which can lie within the sheet, or at which the proposed paths stopped at over 2.1 Å from the middle on that side, if the way from there has the same top. A barrier is the path's top over that landing, so it leaves out the energy to get away again afterwards. The binding energy is the free atom's and the empty sheet's, less that of the deepest minimum that counts, which needn't lie on the path. A height is over the sheet's middle plane, as that lies about the atom. The solid metal is rhombohedral Bi.", "empty_sheet": {"cell": "Mo27S52", "unstrained_lattice_constant_A": 3.172, "faces_are_alike": false, "widest_straight_channel_radius_to_the_nuclei_A": 1.65, "cell_moment_muB": {"r²SCAN+rVV10": 0.0, "HSE06+rVV10": 0.0, "rev-vdW-DF2": 0.0, "RPBE": 0.0}, "highest_filled_and_lowest_empty_level_from_the_upper_vacuum_eV": {"r²SCAN+rVV10": [-6.02, -4.98], "HSE06+rVV10": [-6.29, -4.82]}, "about": "This is the lowest form that was found from starts near the plain cut. One whose atoms have hopped to other sites could be lower.", "largest_move_as_the_opening_relaxed_A": 0.29}, "free_atom_moment_muB": {"r²SCAN+rVV10": 3.0, "HSE06+rVV10": 3.0, "rev-vdW-DF2": 3.0, "RPBE": 3.0}, "energies": {"barrier_from_above_eV": {"r²SCAN+rVV10": 6.79, "HSE06+rVV10": 6.73, "rev-vdW-DF2": 6.6, "RPBE": 6.58}, "barrier_from_below_eV": {"r²SCAN+rVV10": 4.43, "HSE06+rVV10": 3.97, "rev-vdW-DF2": 4.18, "RPBE": 4.56}, "binding_energy_eV": {"r²SCAN+rVV10": 2.95, "HSE06+rVV10": 3.51, "rev-vdW-DF2": 3.16, "RPBE": 2.11}, "top_over_the_free_atom_eV": {"r²SCAN+rVV10": 3.84, "HSE06+rVV10": 3.22, "rev-vdW-DF2": 3.44, "RPBE": 4.47}, "deepest_minimum_over_the_solid_metal_eV": {"r²SCAN+rVV10": -0.4}, "top_over_the_solid_metal_eV": {"r²SCAN+rVV10": 6.39}, "deepest_minimum_over_an_adatom_on_the_perfect_sheet_eV": {"r²SCAN+rVV10": -2.62, "HSE06+rVV10": -3.14, "rev-vdW-DF2": -2.76, "RPBE": -2.16}, "top_over_an_adatom_on_the_perfect_sheet_eV": {"r²SCAN+rVV10": 4.17, "HSE06+rVV10": 3.59, "rev-vdW-DF2": 3.84, "RPBE": 4.42}}, "agreement": {"barrier_from_above": "The 4 functionals span 0.21 eV (3% of r²SCAN+rVV10's value), and agree on the sign.", "binding_energy": "The 4 functionals span 1.40 eV (47% of r²SCAN+rVV10's value), and agree on the sign.", "top_over_the_free_atom": "The 4 functionals span 1.25 eV (33% of r²SCAN+rVV10's value), and agree on the sign."}, "rates": {"about": "log₁₀ of the passages a second of an atom at the upper landing, by Arrhenius's law with an assumed, and not calculated, attempt frequency of 10¹³ per second. It leaves out getting away on the far side, and the atom's leaving by easier ways.", "at_100_C": {"r²SCAN+rVV10": -78.7, "HSE06+rVV10": -77.9, "rev-vdW-DF2": -76.1, "RPBE": -75.9, "spread_in_decades": 2.8}, "at_400_C": {"r²SCAN+rVV10": -37.8, "HSE06+rVV10": -37.4, "rev-vdW-DF2": -36.4, "RPBE": -36.3, "spread_in_decades": 1.6}}, "landing_from_above": {"height_A": 2.18, "nearest_neighbours_A": {"Mo": [2.81, 2.88, 2.96]}, "guest_hirshfeld_moment_muB": 0.18, "guest_bader_charge_e": 0.29, "largest_move_of_a_sheet_atom_A": 0.2, "cell_moment_muB": {"r²SCAN+rVV10": 1.0, "HSE06+rVV10": 1.0, "rev-vdW-DF2": 1.0, "RPBE": 1.0}, "highest_filled_and_lowest_empty_level_from_the_upper_vacuum_eV": {"r²SCAN+rVV10": [-5.79, -5.4], "HSE06+rVV10": [-6.06, -5.3]}}, "landing_from_below": {"height_A": -4.08, "nearest_neighbours_A": {"S": [2.57]}, "guest_hirshfeld_moment_muB": 1.72, "guest_bader_charge_e": 0.51, "largest_move_of_a_sheet_atom_A": 0.12, "cell_moment_muB": {"r²SCAN+rVV10": 1.0, "HSE06+rVV10": 1.0, "rev-vdW-DF2": 1.0, "RPBE": 1.0}, "highest_filled_and_lowest_empty_level_from_the_upper_vacuum_eV": {"r²SCAN+rVV10": [-5.4, -4.96], "HSE06+rVV10": [-5.69, -4.86]}}, "top_of_the_path": {"height_A": -1.27, "nearest_neighbours_A": {"S": [2.47, 2.5], "Mo": [2.69, 2.93, 3.12]}, "guest_hirshfeld_moment_muB": 0.11, "guest_bader_charge_e": 0.73, "sheet_bonds_opened": ["Mo–S from 2.35 to 4.62 Å", "Mo–S from 2.37 to 3.97 Å"], "largest_move_of_a_sheet_atom_A": 1.34, "cell_moment_muB": {"r²SCAN+rVV10": 1.0, "HSE06+rVV10": 1.0, "rev-vdW-DF2": 1.0, "RPBE": 1.0}, "highest_filled_and_lowest_empty_level_from_the_upper_vacuum_eV": {"r²SCAN+rVV10": [-5.6, -5.01], "HSE06+rVV10": [-5.87, -4.84]}, "energy_of_bending_the_sheet_alone_eV": 7.4}, "path": {"about": "From above to below, in r²SCAN+rVV10, without the finer mesh. Energies count from the landing from above, and the images' include the smearing's entropy.", "steps": [{"minimum_eV": 0.0, "height_A": 2.18, "nearest_neighbours_A": {"Mo": [2.81, 2.88, 2.96]}}, {"hop": "climbed", "top_eV": 6.77, "images_height_A": [2.18, 1.93, 1.01, 0.05, -1.27, -1.83, -2.88, -3.78, -4.08], "images_eV": [0.0, 3.01, 5.12, 6.28, 6.77, 6.51, 4.7, 2.72, 2.36], "images_cell_moment_muB": [1.0, 1.0, 1.0, 1.0, 1.0, 1.0, 1.0, 1.0, 1.0]}, {"minimum_eV": 2.36, "height_A": -4.08, "nearest_neighbours_A": {"S": [2.57]}}], "crosses_this_far_from_the_axis_A": 1.2, "higher_paths_tops_eV": [7.43, 7.73]}, "structures": {"about": "Cartesian positions in Å, from r²SCAN+rVV10, of the guest and of 24 of the sheet's atoms about its way.", "cell": [[14.276, 8.242, 0.0], [-14.276, 8.242, 0.0], [0.0, 0.0, 17.0]], "empty": ["Mo 2.29 -0.49 -0.14", "S 3.82 -1.36 1.50", "S 3.97 -1.36 -1.61", "S -3.85 1.38 1.53", "S -3.96 1.39 -1.58", "Mo -0.72 -0.41 -0.17", "S 0.77 -1.40 -1.71", "Mo -2.32 2.27 -0.09", "S -0.82 1.36 -1.71", "S -2.33 4.05 1.52", "S -2.41 4.12 -1.60", "Mo 0.72 2.22 -0.14", "S 2.13 1.23 1.49", "S 2.38 1.37 -1.64", "S 0.73 3.99 1.50", "S 0.81 4.11 -1.61", "Mo -2.32 -3.16 -0.01", "S -0.73 -4.03 1.53", "S -0.78 -4.13 -1.58", "Mo 0.80 -3.15 -0.09", "S 2.34 -4.04 1.52", "Mo -3.89 -0.43 -0.01", "S -2.17 -1.25 1.49", "S -2.34 -1.35 -1.62"], "landing_from_above": ["Bi -0.67 1.16 2.16", "Mo 2.31 -0.49 -0.09", "S 3.86 -1.37 1.51", "S 3.96 -1.35 -1.59", "S -3.92 1.37 1.57", "S -3.95 1.38 -1.53", "Mo -0.71 -0.55 -0.08", "S 0.81 -1.39 -1.68", "Mo -2.35 2.31 0.01", "S -0.80 1.33 -1.54", "S -2.36 4.12 1.58", "S -2.39 4.12 -1.55", "Mo 0.79 2.27 -0.06", "S 2.31 1.29 1.52", "S 2.40 1.36 -1.60", "S 0.78 4.08 1.54", "S 0.79 4.13 -1.57", "Mo -2.36 -3.20 -0.04", "S -0.75 -4.05 1.51", "S -0.77 -4.13 -1.61", "Mo 0.79 -3.16 -0.10", "S 2.33 -4.04 1.51", "Mo -3.94 -0.47 0.02", "S -2.30 -1.40 1.53", "S -2.38 -1.36 -1.59"], "landing_from_below": ["Bi -0.88 1.35 -4.15", "Mo 2.31 -0.45 -0.16", "S 3.83 -1.35 1.49", "S 3.98 -1.36 -1.62", "S -3.87 1.37 1.55", "S -3.99 1.39 -1.58", "Mo -0.76 -0.49 -0.14", "S 0.78 -1.38 -1.70", "Mo -2.38 2.27 -0.09", "S -0.81 1.35 -1.58", "S -2.34 4.04 1.52", "S -2.40 4.12 -1.59", "Mo 0.81 2.23 -0.15", "S 2.20 1.25 1.50", "S 2.42 1.39 -1.66", "S 0.75 3.99 1.49", "S 0.81 4.13 -1.61", "Mo -2.34 -3.17 -0.01", "S -0.74 -4.03 1.54", "S -0.78 -4.13 -1.58", "Mo 0.79 -3.14 -0.08", "S 2.33 -4.03 1.52", "Mo -3.91 -0.43 -0.01", "S -2.21 -1.29 1.52", "S -2.35 -1.36 -1.63"], "top_of_the_path": ["Bi -1.20 0.00 -1.47", "Mo 2.46 -0.48 -0.14", "S 3.86 -1.38 1.54", "S 4.10 -1.42 -1.59", "S -3.76 1.42 1.28", "S -4.11 1.45 -1.78", "Mo 0.05 -1.21 0.58", "S 1.02 -1.60 -1.61", "Mo -2.37 2.48 -0.41", "S -0.77 2.27 -2.34", "S -2.33 4.03 1.40", "S -2.50 4.41 -1.72", "Mo 0.66 2.40 -0.31", "S 2.00 1.28 1.41", "S 2.40 1.41 -1.67", "S 0.66 4.00 1.45", "S 0.88 4.32 -1.65", "Mo -2.39 -3.22 -0.10", "S -0.74 -3.99 1.52", "S -0.81 -4.24 -1.63", "Mo 0.90 -3.42 -0.17", "S 2.39 -4.12 1.54", "Mo -4.02 -0.43 -0.22", "S -2.28 -1.26 1.33", "S -2.92 -1.73 -2.01"]}, "run_times": ["relaxation with r²SCAN+rVV10 in our DFT code (3 atoms): 6 s on 8 vCPUs (AMD EPYC).", "starting structures, relaxed by the learned potential PET-MAD-S 1.6 (79 atoms): 52 s on 4 vCPUs (AMD EPYC).", "r²SCAN+rVV10 relaxations in our DFT code, with searches for lower electronic states, 27 runs (79 to 80 atoms): 93 to 375 s each on 16 vCPUs (AMD EPYC).", "a search for resting places and paths, by the learned potential PET-MAD-S 1.6 (80 atoms): 1,111 s on 8 vCPUs (Intel Xeon).", "r²SCAN+rVV10 climbing elastic band in our DFT code, with a search for lower electronic states at its top, 3 runs (80 atoms): 1,616 to 2,192 s each on 16 vCPUs (AMD EPYC).", "single points in our DFT code, with searches for lower electronic states, by r²SCAN+rVV10, rev-vdW-DF2, RPBE, 5 runs (1 to 80 atoms): 51 to 590 s each on 16 vCPUs (AMD EPYC).", "HSE06+rVV10 single point in our DFT code, started from r²SCAN+rVV10's, with searches for lower electronic states, 5 runs (1 to 80 atoms): 17 to 43 s each on one H200.", "single points in our DFT code, with searches for lower electronic states, by r²SCAN+rVV10 (79 atoms): 246 s on 16 vCPUs (AMD EPYC).", "r²SCAN+rVV10 relaxation of the solid metal in our DFT code (2 atoms): 22 s on 8 vCPUs (AMD EPYC)."]}